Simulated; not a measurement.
{"formula": "ZrTiIn2", "space_group": "P4/mmm", "property": "electric field gradients and quadrupole couplings", "method": {"name": "r²SCAN", "program": "dft", "known_error": "In our tests on 74 crystals, none a known magnet or with a U, 83 quadrupole couplings lay typically 10% from the measured ones, but small ones can be far off, and in four salts with nearly degenerate d orbitals Fe's Mössbauer splittings were mostly 1.6 to 3 times too large."}, "notes": ["The gradients are for atoms at rest. Vzz is the tensor's principal value of largest size. A coupling is the size of eQVzz/h, for the isotope's tabulated quadrupole moment Q (Stone, IAEA, INDC(NDS)-0833, 2021).", "Spin–orbit coupling is left out, which can move the gradients at and beside In. In our tests it moved some heavy elements' by next to nothing, and Bi's in Bi₂Se₃ by over half.", "The gradients are those of the magnetic state, whose order, uneven filling of the orbitals or slight distortion can give a site a gradient or an asymmetry that the structure's symmetry forbids. Where it makes a site's atoms differ, the largest is given. An NQR line leaves out the hyperfine field of that order, which would split it.", "The remaining notes are on the crystal's structure and ground state.", "r²SCAN can give a metal moments that are too large, or that the real one lacks, and can choose the wrong order."], "caution": "Some of these results are doubtful; see the notes after them.", "structure": {"cell": {"a": 4.329, "c": 4.41}, "sites": [["Zr", "1a", 0, 0, 0], ["Ti", "1c", 0.5, 0.5, 0], ["In", "2e", 0, 0.5, 0.5]], "relaxed_in": "r²SCAN", "starting_structure": "a calculated one from the Alexandria database"}, "values": {"sites": {"Zr": {"Vzz_1e21_V_per_m2": 3.59, "asymmetry": 0.01, "isotope": "91Zr", "quadrupole_coupling_size_MHz": 15.3, "highest_NQR_line_MHz": 4.58}, "Ti": {"Vzz_1e21_V_per_m2": 2.32, "asymmetry": 0.16, "isotope": "49Ti", "quadrupole_coupling_size_MHz": 13.9, "highest_NQR_line_MHz": 2.96}, "In": {"Vzz_1e21_V_per_m2": -14.1, "asymmetry": 0.26, "Vzz_axis": "along c", "isotope": "115In", "quadrupole_coupling_size_MHz": 263, "highest_NQR_line_MHz": 43.6}}}, "ground_state": {"method": "r²SCAN", "program": "dft", "energy_above_hull_meV_per_atom": 0, "magnetic_order": "antiferromagnetic"}, "notes_on_the_results": {"notes": ["By Löwdin's projections, In's p orbital along the axis of Vzz holds 1.00 electrons, and the two across it 0.73 each on average. These counts move charge from anions to cations, so they compare only between sites with like neighbours, and to about 0.03 electron. In our tests such counts followed large changes of a gradient, but not always those of about 10%.", "At Zr and Ti, a coarser mesh of k-points may change the gradient by up to a quarter, or by 0.04 × 10²¹ V/m² where it is small.", "The remaining notes are on the crystal's structure and ground state.", "In its magnetic order, a distortion strains the crystal by up to 0.2%, which is averaged out in the structure that is given."]}, "run_times": {"this_property": ["r²SCAN single point with electric field gradients, 2 runs (8 atoms, spin-polarised): 24 s (1,152 k-points) and 55 s (2,420 k-points) on 16 vCPUs (AMD EPYC).", "r²SCAN single point (8 atoms, 512 k-points, spin-polarised): 16 s on 16 vCPUs (AMD EPYC).", "Together these used 25 vCPU-minutes."]}}